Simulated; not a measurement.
{"formula": "Sc2O3", "space_group": "Ia-3", "property": "the elastic constants, and the bulk, shear and Young's moduli", "method": {"name": "small strains, starting from the crystal as relaxed in optB86b-vdW", "program": "VASP 6.6.1", "run_in": "optB86b-vdW", "as_run": ["VASP strained the relaxed crystal, in optB86b-vdW."], "in_general": "The cell is strained slightly along each independent direction, its atoms are relaxed, and the elastic constants are read from the stresses, in the ground state's own method and magnetic order. The moduli are Hill's means for a dense polycrystal at 0 K. They say how a perfect crystal gives at first, and nothing of when it yields or breaks. Our DFT code, VASP or ABINIT gives the forces and stresses, and our own scripts fit the constants to them. Outside our DFT code they also relax the atoms, and they correct VASP's stress for its cutoff."}, "notes": ["VASP strained the relaxed crystal, in optB86b-vdW."], "structure": {"cell": {"a": 9.833}, "sites": [["Sc", "8a", 0, 0, 0], ["Sc", "24d", 0.2861, 0, 0.25], ["O", "48e", 0.0953, 0.1418, 0.631]], "relaxed_in": "optB86b-vdW", "starting_structure": "a measured one from the Crystallography Open Database"}, "values": {"bulk_modulus_in_GPa": 176, "shear_modulus_in_GPa": 82, "Young's_modulus_in_GPa": 212}, "notes_on_the_results": {"notes": ["Elastic constants in GPa (atoms relaxed under strains of about 1%): C₁₁ = 274, C₁₂ = 127, C₄₄ = 87.5.", "A polycrystal, by Hill's mean: bulk modulus 176 GPa, shear modulus 81.8 GPa, Young's modulus 212 GPa, Poisson's ratio 0.30."]}, "run_times": {"this_calculation": ["The learned potential PET-OMat, finite-difference Hessian to precondition DFT's relaxation, 3 runs (40 atoms): 14 to 19 s each on 4 vCPUs (AMD EPYC), summing to 49 s.", "VASP, optB86b-vdW relaxation in a fixed cell for the elastic constants, 3 runs (40 atoms, 4×4×4 k-mesh): from 7.3 min (2 steps) to 30 min (3 steps) on 32 vCPUs (AMD EPYC), summing to 55 min.", "Together these used 29 vCPU-hours."]}}